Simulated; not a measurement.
{"formula": "C24H34Cl2N4NiO4P2S4", "space_group": "P-1", "property": "spin–orbit splittings at the band edges", "method": {"name": "r²SCAN with spin–orbit coupling", "program": "dft", "known_error": "In our tests on 11 semiconductors with no atom heavier than tellurium, r²SCAN's split-off energies were typically 5% under the measured ones (in Carrier and Wei, arXiv:cond-mat/0403409), while its gaps are usually too narrow, and its spin splittings have had only one test against measurement (Sakano et al., arXiv:1205.3005)."}, "notes": ["The bands, and so the gap, were made self-consistent with spin–orbit coupling, with no atom moved.", "The crystal has an inversion, which with time reversal keeps every level twofold, so no band's spins are split.", "Coordinates of k are in the reciprocal axes of the conventional cell."], "caution": "The crystal's structure or ground state is in some doubt; see the notes after the results.", "values": {"r²SCAN_gap_without_the_coupling_eV": 1.84, "r²SCAN_gap_with_the_coupling_eV": 1.8, "valence_top_at": "Γ", "conduction_bottom_at": "zone-boundary point k = (0.5, 0, −0.5)", "valence_split_off_energy_eV": 0.17, "valence_spin_splitting_meV": 0, "valence_spin_splitting_coefficient_α_eV_Å": 0, "conduction_spin_splitting_meV": 0, "conduction_spin_splitting_coefficient_α_eV_Å": 0}, "structure": {"cell": {"a": 7.744, "b": 10.01, "c": 11.703, "alpha": 112.99, "beta": 98.85, "gamma": 98.2}, "sites": [["N", "2i", 0.1418, 0.0213, 0.8874], ["N", "2i", 0.3658, 0.8881, 0.8213], ["H", "2i", 0.0627, 0.9986, 0.396], ["H", "2i", 0.0438, 0.3554, 0.3458], ["H", "2i", 0.1152, 0.4469, 0.9139], ["H", "2i", 0.1707, 0.5303, 0.1498], ["H", "2i", 0.1759, 0.7832, 0.4085], ["H", "2i", 0.2242, 0.0248, 0.3091], ["H", "2i", 0.1999, 0.276, 0.1693], ["H", "2i", 0.293, 0.6661, 0.1129], ["H", "2i", 0.3386, 0.8082, 0.3223], ["H", "2i", 0.3505, 0.9451, 0.4768], ["H", "2i", 0.3488, 0.4659, 0.9222], ["H", "2i", 0.3457, 0.7348, 0.5761], ["H", "2i", 0.4041, 0.5472, 0.16], ["H", "2i", 0.3787, 0.6823, 0.8204], ["H", "2i", 0.3989, 0.9534, 0.7755], ["H", "2i", 0.4302, 0.1759, 0.0848], ["H", "2i", 0.4974, 0.3433, 0.6], ["Ni", "1a", 0, 0, 0], ["C", "2i", 0.145, 0.9433, 0.3321], ["C", "2i", 0.1774, 0.3357, 0.3622], ["C", "2i", 0.242, 0.4448, 0.9683], ["C", "2i", 0.2596, 0.8645, 0.3879], ["C", "2i", 0.2388, 0.9193, 0.8846], ["C", "2i", 0.2629, 0.3542, 0.4823], ["C", "2i", 0.2661, 0.2913, 0.2636], ["C", "2i", 0.2794, 0.5532, 0.1061], ["C", "2i", 0.4333, 0.3279, 0.5054], ["C", "2i", 0.4378, 0.2652, 0.2841], ["C", "2i", 0.47, 0.7795, 0.8249], ["C", "2i", 0.4798, 0.7161, 0.5943], ["P", "2i", 0.1669, 0.1522, 0.8353], ["O", "2i", 0.028, 0.8323, 0.2126], ["O", "2i", 0.2306, 0.2974, 0.9652], ["S", "2i", 0.1723, 0.8369, 0.98], ["S", "2i", 0.3181, 0.1303, 0.7144], ["Cl", "2i", 0.1544, 0.4135, 0.6071]], "relaxed_in": "r²SCAN+rVV10", "starting_structure": "a measured one from the Crystallography Open Database"}, "ground_state": {"method": "r²SCAN+rVV10", "program": "dft", "energy_above_hull_meV_per_atom": 208, "magnetic_order": "none"}, "notes_on_the_results": {"notes": ["Without the coupling, the valence edge at Γ has three levels within 239 meV. With it, the second pair of levels there lies 125 meV lower than the first, and the third 312 meV lower. That fits one threefold level which the crystal field has split, with a split-off energy of 168 meV, though the levels' orbitals weren't examined.", "Without the coupling, the conduction edge isn't a threefold level that lies clear of the other bands, so it gets no split-off energy.", "The remaining notes are on the crystal's structure and ground state.", "In our tests on crystals of molecules, so narrow a gap in r²SCAN+rVV10 was typically 40 to 50% narrower than HSE06's."]}, "run_times": {"this_property": ["r²SCAN single point, 2 runs (75 atoms): 14 s (12 k-points) and 65 s (60 k-points) on 16 vCPUs (Intel Xeon).", "r²SCAN single point with band energies, 2 runs (75 atoms, 12 k-points): 34 s (bands at 38 k-points) and 45 s (bands at 65 k-points) on 16 vCPUs (Intel Xeon).", "r²SCAN+SOC single point with band energies (75 atoms, 12 k-points, with a search for the band edges over many further k-points): 55 s on 16 vCPUs (Intel Xeon).", "Together these used 57 vCPU-minutes."]}}